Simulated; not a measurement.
{"formula": "LaAg2Cl5", "space_group": "C2/c", "property": "spin–orbit splittings at the band edges", "method": {"name": "r²SCAN with spin–orbit coupling", "program": "dft", "known_error": "In our tests on 11 semiconductors with no atom heavier than tellurium, r²SCAN's split-off energies were typically 5% under the measured ones (in Carrier and Wei, arXiv:cond-mat/0403409), while its gaps are usually too narrow, and its spin splittings have had only one test against measurement (Sakano et al., arXiv:1205.3005)."}, "notes": ["The bands, and so the gap, were made self-consistent with spin–orbit coupling, with no atom moved.", "The crystal has an inversion, which with time reversal keeps every level twofold, so no band's spins are split.", "Coordinates of k are in the reciprocal axes of the conventional cell.", "The remaining notes are on the crystal's structure and ground state.", "r²SCAN+rVV10 puts Cu's and Ag's filled d levels too high, so such a compound's gap is typically 1 to 2 eV too narrow, and can close."], "values": {"r²SCAN_gap_without_the_coupling_eV": 3.26, "r²SCAN_gap_with_the_coupling_eV": 3.24, "valence_top_at": "zone-boundary point k = (1, 0, 0)", "conduction_bottom_at": "Γ", "valence_spin_splitting_meV": 0, "valence_spin_splitting_coefficient_α_eV_Å": 0, "conduction_spin_splitting_meV": 0, "conduction_spin_splitting_coefficient_α_eV_Å": 0}, "structure": {"cell": {"a": 12.919, "b": 7.037, "c": 10.064, "beta": 111.43}, "sites": [["Ag", "8f", 0.1168, 0.467, 0.191], ["La", "4a", 0, 0, 0], ["Cl", "4e", 0, 0.8155, 0.25], ["Cl", "8f", 0.0938, 0.3361, 0.4452], ["Cl", "8f", 0.2078, 0.1504, 0.1457]], "relaxed_in": "r²SCAN+rVV10", "starting_structure": "a calculated one from the Alexandria database"}, "ground_state": {"method": "r²SCAN+rVV10", "program": "dft", "energy_above_hull_meV_per_atom": 97, "magnetic_order": "none"}, "notes_on_the_results": {"notes": ["Without the coupling, neither edge is a threefold level that lies clear of the other bands, so no split-off energy is given."]}, "run_times": {"this_property": ["r²SCAN single point (16 atoms, 30 k-points): 17 s on 4 vCPUs (Intel Xeon).", "r²SCAN single point (16 atoms, 98 k-points): 12 s on 16 vCPUs (Intel Xeon).", "r²SCAN single point with band energies (16 atoms, 30 k-points, bands at 73 k-points): 8 s on 16 vCPUs (AMD EPYC).", "r²SCAN single point with band energies (16 atoms, 30 k-points, bands at 10 k-points): 24 s on 4 vCPUs (Intel Xeon).", "r²SCAN+SOC single point with band energies (16 atoms, 30 k-points, with a search for the band edges over many further k-points): 13 s on 16 vCPUs (AMD EPYC).", "Together these used 12 vCPU-minutes."]}}